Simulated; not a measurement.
{"series": "A radical breaks one of a surface atom's bonds (the etchant: H; the surface: Si₀.₅Ge₀.₅(100)-(2×1), with one X on each dimer atom; the site: atom 53, (*Ge)₂(*GeX)SiX; the bond: to *Ge (a back bond); the atom's end groups: X; the atom's bonds to the solid: 3; the atom that the radical attacks: the reacting one)", "what_changes": "the halogen X", "about": "These values are gathered from the members' own records, and the series may have further members that aren't given here. A pair of members is compared in the methods that have both. The methods disagree on it if two put it in opposite orders, each by more than any stated margin, and it's otherwise too close to tell if one is within that margin. Signs are counted likewise. A percentage is null where the mean size is within the margin. Agreement between methods doesn't show that they're right.", "quantities": [{"quantity": "the largest rise on the whole way from the reactants to the products, any desorption included, in eV", "methods_and_checks": [{"for": ["F"], "about": "Plane-wave PAW DFT on slabs in VASP 6.6.1, with no zero-point terms. A learned potential proposed the structures, r²SCAN+rVV10 converged them, and any other method is a single point on those. For five abstractions of H from silanes and germane by H or Br atoms in the gas, whose measured activation energies are 0.03 to 0.22 eV, r²SCAN+rVV10 and HSE06-D3(BJ) gave no barrier, and CCSD(T) on r²SCAN+rVV10's paths was 67% too low, so all missed our mark. The highest step of one atom's removal didn't predict the measured activation energies of eight whole etches of Si and SiO₂, and missed our mark. Three of those, all by halogens or their atoms, had a stage for which no path to a stable product was found, and the other five were off by 0.8 eV on average (about 80%). These checks, and any counts of repeated searches, are from calculations in our DFT code, another code. The quickest 26 of 28 steps that were searched afresh in both codes had the same sort of outcome, though in one a search found only a part of the path. Their r²SCAN+rVV10 barriers and other energies differed by a mean 0.018 eV (under 2%), and by at most 0.05 eV but for two reaction energies (0.13 and 0.28 eV), whose searches probably found different products. The other 2 weren't compared. RPBE has no dispersion term, so can put a state that dispersion binds, as it does a large adsorbed molecule, far too high. The methods' agreement is therefore also counted without it. A value “on a cluster” is a hybrid's on the slab, corrected to the named method on a cluster that is cut from it, and so isn't independent of that hybrid's."}, {"for": ["Cl"], "about": "Plane-wave PAW DFT on slabs in VASP 6.6.1, with no zero-point terms. A learned potential proposed the structures, r²SCAN+rVV10 converged them, and any other method is a single point on those. For five abstractions of H from silanes and germane by H or Br atoms in the gas, whose measured activation energies are 0.03 to 0.22 eV, r²SCAN+rVV10 and HSE06-D3(BJ) gave no barrier, and CCSD(T) on r²SCAN+rVV10's paths was 67% too low, so all missed our mark. The highest step of one atom's removal didn't predict the measured activation energies of eight whole etches of Si and SiO₂, and missed our mark. Three of those, all by halogens or their atoms, had a stage for which no path to a stable product was found, and the other five were off by 0.8 eV on average (about 80%). These checks, and any counts of repeated searches, are from calculations in our DFT code, another code. The quickest 26 of 28 steps that were searched afresh in both codes had the same sort of outcome, though in one a search found only a part of the path. Their r²SCAN+rVV10 barriers and other energies differed by a mean 0.018 eV (under 2%), and by at most 0.05 eV but for two reaction energies (0.13 and 0.28 eV), whose searches probably found different products. The other 2 weren't compared. RPBE has no dispersion term, so can put a state that dispersion binds, as it does a large adsorbed molecule, far too high. The methods' agreement is therefore also counted without it."}], "members": [{"member": "F", "note": "No saddle was found. Its own record lists a doubt.", "r²SCAN+rVV10": 0.0}, {"member": "Cl", "note": "No saddle was found. Its own record lists a doubt. Its path was found by leading the etchant in along one line, and a free one may react elsewhere first.", "r²SCAN+rVV10": 0.0}]}, {"quantity": "the reaction energy, in eV", "methods_and_checks": [{"for": ["F"], "about": "Plane-wave PAW DFT on slabs in VASP 6.6.1, with no zero-point terms. A learned potential proposed the structures, r²SCAN+rVV10 converged them, and any other method is a single point on those. For five abstractions of H from silanes and germane by H or Br atoms in the gas, whose measured activation energies are 0.03 to 0.22 eV, r²SCAN+rVV10 and HSE06-D3(BJ) gave no barrier, and CCSD(T) on r²SCAN+rVV10's paths was 67% too low, so all missed our mark. The highest step of one atom's removal didn't predict the measured activation energies of eight whole etches of Si and SiO₂, and missed our mark. Three of those, all by halogens or their atoms, had a stage for which no path to a stable product was found, and the other five were off by 0.8 eV on average (about 80%). These checks, and any counts of repeated searches, are from calculations in our DFT code, another code. The quickest 26 of 28 steps that were searched afresh in both codes had the same sort of outcome, though in one a search found only a part of the path. Their r²SCAN+rVV10 barriers and other energies differed by a mean 0.018 eV (under 2%), and by at most 0.05 eV but for two reaction energies (0.13 and 0.28 eV), whose searches probably found different products. The other 2 weren't compared. RPBE has no dispersion term, so can put a state that dispersion binds, as it does a large adsorbed molecule, far too high. The methods' agreement is therefore also counted without it. A value “on a cluster” is a hybrid's on the slab, corrected to the named method on a cluster that is cut from it, and so isn't independent of that hybrid's."}, {"for": ["Cl"], "about": "Plane-wave PAW DFT on slabs in VASP 6.6.1, with no zero-point terms. A learned potential proposed the structures, r²SCAN+rVV10 converged them, and any other method is a single point on those. For five abstractions of H from silanes and germane by H or Br atoms in the gas, whose measured activation energies are 0.03 to 0.22 eV, r²SCAN+rVV10 and HSE06-D3(BJ) gave no barrier, and CCSD(T) on r²SCAN+rVV10's paths was 67% too low, so all missed our mark. The highest step of one atom's removal didn't predict the measured activation energies of eight whole etches of Si and SiO₂, and missed our mark. Three of those, all by halogens or their atoms, had a stage for which no path to a stable product was found, and the other five were off by 0.8 eV on average (about 80%). These checks, and any counts of repeated searches, are from calculations in our DFT code, another code. The quickest 26 of 28 steps that were searched afresh in both codes had the same sort of outcome, though in one a search found only a part of the path. Their r²SCAN+rVV10 barriers and other energies differed by a mean 0.018 eV (under 2%), and by at most 0.05 eV but for two reaction energies (0.13 and 0.28 eV), whose searches probably found different products. The other 2 weren't compared. RPBE has no dispersion term, so can put a state that dispersion binds, as it does a large adsorbed molecule, far too high. The methods' agreement is therefore also counted without it."}], "members": [{"member": "F", "note": "Its own record lists a doubt. It's to the lowest product found. The path's own is -1.34 eV in r²SCAN+rVV10.", "r²SCAN+rVV10": -1.4, "HSE06-D3(BJ)": -1.25, "rev-vdW-DF2": -1.54, "RPBE": -1.32}, {"member": "Cl", "note": "Its own record lists a doubt.", "r²SCAN+rVV10": -1.13, "HSE06-D3(BJ)": -1.03, "rev-vdW-DF2": -1.27, "RPBE": -0.92}], "agreement": {"margin": 0.03, "all methods but RPBE": {"on_each_member's_sign": {"agree": 2, "disagree": 0}, "on_each_pair's_order": {"agree": 1, "disagree": 0}}, "all methods": {"on_each_member's_sign": {"agree": 2, "disagree": 0}, "on_each_pair's_order": {"agree": 1, "disagree": 0}}, "HSE06-D3(BJ) against r²SCAN+rVV10": {"on_each_member's_sign": {"agree": 2, "disagree": 0}, "on_each_pair's_order": {"agree": 1, "disagree": 0}, "mean_difference": 0.125, "mean_absolute_difference_as_percent_of_the_mean_size": 9.9, "mean_absolute_difference_in_changes_between_members_as_percent_of_their_mean_size": 18.5}, "rev-vdW-DF2 against r²SCAN+rVV10": {"on_each_member's_sign": {"agree": 2, "disagree": 0}, "on_each_pair's_order": {"agree": 1, "disagree": 0}, "mean_difference": -0.14, "mean_absolute_difference_as_percent_of_the_mean_size": 11.1, "mean_absolute_difference_in_changes_between_members_as_percent_of_their_mean_size": 0.0}, "RPBE against r²SCAN+rVV10": {"on_each_member's_sign": {"agree": 2, "disagree": 0}, "on_each_pair's_order": {"agree": 1, "disagree": 0}, "mean_difference": 0.145, "mean_absolute_difference_as_percent_of_the_mean_size": 11.5, "mean_absolute_difference_in_changes_between_members_as_percent_of_their_mean_size": 48.1}}}]}